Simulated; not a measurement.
{"series": "Ions by the loss of I from SiFIX2, in the gas", "what_changes": "the ligand X", "about": "These values are gathered from the members' own records, and the series may have further members that aren't given here. A pair of members is compared in the methods that have both. The methods disagree on it if two put it in opposite orders, each by more than any stated margin, and it's otherwise too close to tell if one is within that margin. Signs are counted likewise. A percentage is null where the mean size is within the margin. Agreement between methods doesn't show that they're right.", "quantities": [{"quantity": "the threshold at 0 K of dissociative attachment, with the electron on what is lost, in eV", "methods_and_checks": ["A threshold is the least energy that an electron has to bring for the parts at rest, with no barrier or resonance calculated, and a negative one means that the step gives out energy. Single points in PySCF, in a triple-zeta basis with diffuse functions (quadruple zeta for CCSD(T)), on ωB97X-D3(BJ) structures, with a shared spin–orbit shift and, unless the value is vertical, zero-point energy. A member may never have been made. Each ion has the lowest form that any start reached. Other isomers weren't searched for, and may lie lower. Thresholds of attachment aren't checked against measurements."], "members": [{"member": "e⁻ + SiH2FI → SiH2F + I⁻ (X = H)", "ωB97M-V": 0.34, "PBE0-D3(BJ)": 0.29, "r²SCAN-D4": 0.21, "B2GP-PLYP-D3(BJ)": 0.34, "CCSD(T)": 0.31}, {"member": "e⁻ + SiFCl2I → SiFCl2 + I⁻ (X = Cl)", "ωB97M-V": 0.26, "PBE0-D3(BJ)": 0.19, "r²SCAN-D4": 0.08, "B2GP-PLYP-D3(BJ)": 0.26, "CCSD(T)": 0.23}, {"member": "e⁻ + SiFBr2I → SiFBr2 + I⁻ (X = Br)", "ωB97M-V": 0.16, "PBE0-D3(BJ)": 0.1, "r²SCAN-D4": -0.01, "B2GP-PLYP-D3(BJ)": 0.17, "CCSD(T)": 0.14}], "agreement": {"margin": 0.05, "all methods": {"on_each_member's_sign": {"agree": 2, "disagree": 0, "too_close_to_tell": 1}, "on_each_pair's_order": {"agree": 3, "disagree": 0}}, "PBE0-D3(BJ) against ωB97M-V": {"on_each_member's_sign": {"agree": 3, "disagree": 0}, "on_each_pair's_order": {"agree": 3, "disagree": 0}, "mean_difference": -0.06, "mean_absolute_difference_as_percent_of_the_mean_size": 23.7, "mean_absolute_difference_in_changes_between_members_as_percent_of_their_mean_size": 11.1}, "r²SCAN-D4 against ωB97M-V": {"on_each_member's_sign": {"agree": 2, "disagree": 0, "too_close_to_tell": 1}, "on_each_pair's_order": {"agree": 3, "disagree": 0}, "mean_difference": -0.16, "mean_absolute_difference_as_percent_of_the_mean_size": 63.2, "mean_absolute_difference_in_changes_between_members_as_percent_of_their_mean_size": 27.8}, "B2GP-PLYP-D3(BJ) against ωB97M-V": {"on_each_member's_sign": {"agree": 3, "disagree": 0}, "on_each_pair's_order": {"agree": 3, "disagree": 0}, "mean_difference": 0.00333, "mean_absolute_difference_as_percent_of_the_mean_size": 1.3, "mean_absolute_difference_in_changes_between_members_as_percent_of_their_mean_size": 5.6}, "CCSD(T) against ωB97M-V": {"on_each_member's_sign": {"agree": 3, "disagree": 0}, "on_each_pair's_order": {"agree": 3, "disagree": 0}, "mean_difference": -0.0267, "mean_absolute_difference_as_percent_of_the_mean_size": 10.5, "mean_absolute_difference_in_changes_between_members_as_percent_of_their_mean_size": 5.6}}}, {"quantity": "the threshold at 0 K of dissociative ionisation, in eV", "methods_and_checks": ["A threshold is the least energy that an electron has to bring for the parts at rest, with no barrier or resonance calculated, and a negative one means that the step gives out energy. Single points in PySCF, in a triple-zeta basis with diffuse functions (quadruple zeta for CCSD(T)), on ωB97X-D3(BJ) structures, with a shared spin–orbit shift and, unless the value is vertical, zero-point energy. A member may never have been made. Each ion has the lowest form that any start reached. Other isomers weren't searched for, and may lie lower. The check that follows covers only the members that are marked as within it. On 16 measured thresholds of dissociative ionisation (of halomethanes, three hydrides and three carbonyls), ωB97M-V is off by a mean of 0.25 eV (2.1%), which passes the limit of 3% that was set beforehand, as do its trends."], "members": [{"member": "e⁻ + SiH2FI → SiH2F⁺ + I + 2 e⁻ (X = H)", "ωB97M-V": 11.22, "PBE0-D3(BJ)": 11.46, "r²SCAN-D4": 11.48, "B2GP-PLYP-D3(BJ)": 11.28, "CCSD(T)": 11.29}, {"member": "e⁻ + SiFCl2I → SiFCl2⁺ + I + 2 e⁻ (X = Cl)", "ωB97M-V": 11.23, "PBE0-D3(BJ)": 11.41, "r²SCAN-D4": 11.36, "B2GP-PLYP-D3(BJ)": 11.3, "CCSD(T)": 11.29}, {"member": "e⁻ + SiFBr2I → SiFBr2⁺ + I + 2 e⁻ (X = Br)", "ωB97M-V": 10.92, "PBE0-D3(BJ)": 11.07, "r²SCAN-D4": 11.02, "B2GP-PLYP-D3(BJ)": 10.97, "CCSD(T)": 10.96}], "agreement": {"margin": 0.05, "all methods": {"on_each_member's_sign": {"agree": 3, "disagree": 0}, "on_each_pair's_order": {"agree": 2, "disagree": 0, "too_close_to_tell": 1}}, "PBE0-D3(BJ) against ωB97M-V": {"on_each_member's_sign": {"agree": 3, "disagree": 0}, "on_each_pair's_order": {"agree": 2, "disagree": 0, "too_close_to_tell": 1}, "mean_difference": 0.19, "mean_absolute_difference_as_percent_of_the_mean_size": 1.7, "mean_absolute_difference_in_changes_between_members_as_percent_of_their_mean_size": 29.0}, "r²SCAN-D4 against ωB97M-V": {"on_each_member's_sign": {"agree": 3, "disagree": 0}, "on_each_pair's_order": {"agree": 2, "disagree": 0, "too_close_to_tell": 1}, "mean_difference": 0.163, "mean_absolute_difference_as_percent_of_the_mean_size": 1.5, "mean_absolute_difference_in_changes_between_members_as_percent_of_their_mean_size": 51.6}, "B2GP-PLYP-D3(BJ) against ωB97M-V": {"on_each_member's_sign": {"agree": 3, "disagree": 0}, "on_each_pair's_order": {"agree": 2, "disagree": 0, "too_close_to_tell": 1}, "mean_difference": 0.06, "mean_absolute_difference_as_percent_of_the_mean_size": 0.5, "mean_absolute_difference_in_changes_between_members_as_percent_of_their_mean_size": 6.5}, "CCSD(T) against ωB97M-V": {"on_each_member's_sign": {"agree": 3, "disagree": 0}, "on_each_pair's_order": {"agree": 2, "disagree": 0, "too_close_to_tell": 1}, "mean_difference": 0.0567, "mean_absolute_difference_as_percent_of_the_mean_size": 0.5, "mean_absolute_difference_in_changes_between_members_as_percent_of_their_mean_size": 9.7}}}, {"quantity": "the threshold at 0 K of dissociative attachment, with the electron on what remains, in eV", "methods_and_checks": ["A threshold is the least energy that an electron has to bring for the parts at rest, with no barrier or resonance calculated, and a negative one means that the step gives out energy. Single points in PySCF, in a triple-zeta basis with diffuse functions (quadruple zeta for CCSD(T)), on ωB97X-D3(BJ) structures, with a shared spin–orbit shift and, unless the value is vertical, zero-point energy. A member may never have been made. Each ion has the lowest form that any start reached. Other isomers weren't searched for, and may lie lower. Thresholds of attachment aren't checked against measurements."], "members": [{"member": "e⁻ + SiH2FI → SiH2F⁻ + I (X = H)", "ωB97M-V": 1.72, "PBE0-D3(BJ)": 1.88, "r²SCAN-D4": 1.9, "B2GP-PLYP-D3(BJ)": 1.92, "CCSD(T)": 1.79}, {"member": "e⁻ + SiFCl2I → SiFCl2⁻ + I (X = Cl)", "ωB97M-V": 0.27, "PBE0-D3(BJ)": 0.48, "r²SCAN-D4": 0.52, "B2GP-PLYP-D3(BJ)": 0.45, "CCSD(T)": 0.38}, {"member": "e⁻ + SiFBr2I → SiFBr2⁻ + I (X = Br)", "ωB97M-V": 0.0, "PBE0-D3(BJ)": 0.22, "r²SCAN-D4": 0.23, "B2GP-PLYP-D3(BJ)": 0.18, "CCSD(T)": 0.1}], "agreement": {"margin": 0.05, "all methods": {"on_each_member's_sign": {"agree": 2, "disagree": 0, "too_close_to_tell": 1}, "on_each_pair's_order": {"agree": 3, "disagree": 0}}, "PBE0-D3(BJ) against ωB97M-V": {"on_each_member's_sign": {"agree": 2, "disagree": 0, "too_close_to_tell": 1}, "on_each_pair's_order": {"agree": 3, "disagree": 0}, "mean_difference": 0.197, "mean_absolute_difference_as_percent_of_the_mean_size": 29.6, "mean_absolute_difference_in_changes_between_members_as_percent_of_their_mean_size": 3.5}, "r²SCAN-D4 against ωB97M-V": {"on_each_member's_sign": {"agree": 2, "disagree": 0, "too_close_to_tell": 1}, "on_each_pair's_order": {"agree": 3, "disagree": 0}, "mean_difference": 0.22, "mean_absolute_difference_as_percent_of_the_mean_size": 33.2, "mean_absolute_difference_in_changes_between_members_as_percent_of_their_mean_size": 4.1}, "B2GP-PLYP-D3(BJ) against ωB97M-V": {"on_each_member's_sign": {"agree": 2, "disagree": 0, "too_close_to_tell": 1}, "on_each_pair's_order": {"agree": 3, "disagree": 0}, "mean_difference": 0.187, "mean_absolute_difference_as_percent_of_the_mean_size": 28.1, "mean_absolute_difference_in_changes_between_members_as_percent_of_their_mean_size": 1.2}, "CCSD(T) against ωB97M-V": {"on_each_member's_sign": {"agree": 2, "disagree": 0, "too_close_to_tell": 1}, "on_each_pair's_order": {"agree": 3, "disagree": 0}, "mean_difference": 0.0933, "mean_absolute_difference_as_percent_of_the_mean_size": 14.1, "mean_absolute_difference_in_changes_between_members_as_percent_of_their_mean_size": 2.3}}}]}